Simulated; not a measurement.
{"material": "P6₃/mmc TaS₂(0001) on C2/c Cu₆Sn₅(110)", "family": "joints between two conductors", "design": {"substrate": "Cu6Sn5", "film": "TaS2", "fit": 1}, "method": "One abrupt interface between two stoichiometric slabs in vacuum, at 0 K, with the film strained to the substrate. Indices are on the axes of each space group's standard setting. Each crystal was relaxed beforehand in r²SCAN+rVV10 in VASP. The learned potential PET-MAD ranked its faces and endings, and with D3 chose the arrangement, and but for magnetic metals and some other magnets set the film's thinning and inner displacements and each slab's far face, which DFT holds as they are. r²SCAN+rVV10 in our DFT code (PAW, 480 eV, dipole correction) relaxed up to 6 Å on each side of the interface, and the same atoms of each slab alone, for up to three pairs of endings. The values are those of the pair with the highest work of separation less the cost of its two cuts, which is the potential's less what the bare slabs gain in DFT.", "check_against_measurements": {"summary": "The works were compared with published values for 30 pairs. The 6 pairs of solid elements, whose values rest on estimated surface energies, were 0.27 J/m² off (root mean square), but the 24 of a metal on a carbide, nitride or boride, mostly measured as liquid drops and then raised by 28% (the median by which the solid metals' calculated surface energies exceed their liquids' measured surface tensions), were 1.3 J/m² too high on average, and their differences hardly beat predicting none (1.15 against 1.26 J/m²). The work functions of 41 faces, nearly all of elements, were 0.31 eV off, and 0.11 eV too low on average. Works between other compounds, and the distance, are unchecked. About a fifth of the library was added after this comparison: most of its magnets, ordered alloys and semimetals, every crystal of over 24 atoms, and those with Pr, Nd or a noble gas.", "properties": {"work of separation": {"bar": "missed, with an error in a change of 1.18 J/m², against a bar of 0.45 and 1.44 for predicting no change", "least_change_taken_as_resolved": "1.45 J/m²"}, "contact potential": {"bar": "missed, with an error in a change of 0.41 eV, against a bar of 0.30 and 0.82 for predicting no change", "least_change_taken_as_resolved": "0.45 eV"}}}, "warnings": ["Nothing tests how far the two crystals would react in time, or whether this interface could be grown. Other faces, endings or oxygen contents can give very different values."], "substrate": {"formula": "Cu6Sn5", "space_group": "C2/c", "lattice_lengths_A": [10.944, 7.237, 9.824], "face": "(110)", "cells_in_the_ending": 1, "outer_planes_before_relaxing": "Cu₂, Sn at 0.3 Å, Cu₂Sn₂ at 1.3 Å, Cu at 1.6 Å", "on_the_relaxed_bare_face": "each element's outermost atom lies at a depth of 0.0 Å for Sn and 0.2 Å for Cu", "bare_work_function_eV": 4.34}, "film": {"formula": "TaS2", "space_group": "P6_3/mmc", "lattice_lengths_A": [3.322, 3.322, 12.152], "face": "(0001)", "cells_in_the_ending": 1, "outer_planes_before_relaxing": "S, Ta at 1.6 Å", "on_the_relaxed_bare_face": "each element's outermost atom lies at a depth of 0.0 Å for S and 1.6 Å for Ta", "note": "The lattice lengths are the unstrained crystal's, and the bare levels the strained film's.", "bare_work_function_eV": 6.06}, "fit": "14 cells of TaS₂(0001) on 2 of Cu₆Sn₅(110), with [11-20] along [1-10], in 127.9 Å² and 172 atoms; the film is strained by +0.0% and −4.4% in the plane and +1.9% along its normal", "values": {"work_of_separation_J_per_m2": 1.1, "shortest_distance_across_A": 2.18, "contact_potential_eV": 1.72}, "standard_errors": {}, "definitions": {"work_of_separation_J_per_m2": "The energy to part the interface into two relaxed slabs, with the film still strained.", "shortest_distance_across_A": "The shortest distance between an atom of the substrate and one of the film.", "contact_potential_eV": "The film's work function less the substrate's, on the bare faces that join."}, "search": ["the learned potential PET-MAD, with D3's dispersion, relaxed 48 placings of 3 pairs of endings, and has a work of separation of 1.28 J/m² for this one", "Cu₆Sn₅ ends, before relaxing and in one cell of its face, in Cu₂, Sn at 0.3 Å, Cu₂Sn₂ at 1.3 Å, Cu at 1.6 Å", "TaS₂ ends, before relaxing and in one cell of its face, in S, Ta at 1.6 Å"], "other_endings": ["in the same DFT with Cu₆Sn₅ ending in CuSn, Cu₂Sn₂ at 1.0 Å, Cu at 1.3 Å, Sn at 1.9 Å (the cut goes through a plane of Cu₂Sn, and leaves it partly filled, with CuSn), which ranks 0.19 J/m² behind: contact potential +1.61 eV and work of separation 0.90 J/m², with a bare work function of 4.45 eV for Cu₆Sn₅ and S–Cu nearest across (its joined cell's furthest atom, of Sn, moved 0.47 Å)", "in the same DFT with Cu₆Sn₅ ending in Sn, CuSn at 0.7 Å, CuSn at 1.1 Å, Cu₂Sn₂ at 2.1 Å, which ranks 0.32 J/m² behind: contact potential +1.64 eV and work of separation 0.78 J/m², with a bare work function of 4.42 eV for Cu₆Sn₅ and S–Cu nearest across (its joined cell's furthest atom, of Sn, moved 0.75 Å)"], "bonding": "shortest distance across 2.18 Å (S–Cu, the film's atom first); contacts within 1.17 times their covalent radii and 0.7 Å of both atoms' shortest: S–Cu 6.3 per nm² at 2.18–2.50 Å, S–Sn 2.3 per nm² at 2.60–2.84 Å", "structure": {"cell_A": [[6.56, 0.0, 0.0], [2.45, 19.495, 0.0], [0.0, 0.0, 35.84]], "symbols": "Sn Sn Cu Cu Sn Sn Sn Cu Cu Cu Sn Cu Cu Sn Cu Cu Cu Sn Sn Sn Cu Cu Sn Sn Cu Cu Sn Sn Sn Cu Cu Cu Sn Cu Cu Sn Cu Cu Cu Sn Sn Sn Cu Cu Sn Sn Cu Cu Sn Sn Sn Cu Cu Cu Sn Cu Cu Sn Cu Cu Cu Sn Sn Sn Cu Cu Sn Sn Cu Cu Sn Sn Sn Cu Cu Cu Sn Cu Cu Sn Cu Cu Cu Sn Sn Sn Cu Cu S Ta S S Ta S S Ta S S Ta S S Ta S S Ta S S Ta S S Ta S S Ta S S Ta S S Ta S S Ta S S Ta S S Ta S S Ta S S Ta S S Ta S S Ta S S Ta S S Ta S S Ta S S Ta S S Ta S S Ta S S Ta S S Ta S S Ta S S Ta S", "substrate_atoms": 88, "positions_from_the_learned_potential_A": [[1.66, 4.54, 6.65], [4.82, 3.84, 7.05], [1.3, 7.02, 7.56], [0.53, 2.31, 7.62], [2.75, 0.71, 7.55], [7.62, 9.49, 8.27], [5.47, 6.55, 8.37], [3.31, 8.09, 8.66], [2.68, 3.14, 8.74], [4.9, 1.82, 8.81], [2.25, 5.66, 9.49], [5.26, 9.21, 9.72], [4.62, 4.33, 9.82], [0.39, 3.03, 10.17], [4.3, 6.9, 10.76], [6.51, 5.58, 10.9], [5.88, 0.63, 10.94], [3.5, 1.97, 10.99], [2.85, 9.1, 11.11], [6.37, 8.04, 12.0], [2.03, 6.54, 12.03], [1.22, 1.69, 12.32], [4.27, 4.88, 12.46], [0.92, 4.35, 13.1], [4.02, 7.52, 13.24], [3.15, 2.74, 13.59], [5.38, 1.25, 13.57], [2.3, 0.18, 14.38], [1.72, 7.26, 14.49], [5.92, 8.63, 14.52], [5.23, 3.72, 14.68], [0.9, 2.39, 14.84], [4.86, 6.22, 15.45], [6.43, 0.16, 15.76], [0.63, 4.93, 15.79], [2.94, 3.55, 16.2], [6.92, 7.39, 16.64], [2.59, 6.08, 16.79], [1.78, 1.2, 16.99], [6.06, 2.81, 17.17], [5.57, 9.59, 17.1], [2.51, 8.54, 17.7], [4.73, 7.16, 17.82], [3.48, 2.39, 18.44], [2.88, 14.29, 6.65], [6.05, 13.59, 7.05], [2.53, 16.76, 7.56], [1.75, 12.06, 7.62], [3.98, 10.45, 7.55], [8.85, 19.24, 8.27], [6.69, 16.3, 8.37], [4.54, 17.83, 8.66], [3.9, 12.89, 8.74], [6.13, 11.57, 8.81], [3.48, 15.4, 9.49], [6.49, 18.96, 9.72], [5.84, 14.07, 9.82], [1.61, 12.78, 10.17], [5.52, 16.65, 10.76], [7.73, 15.33, 10.9], [7.11, 10.38, 10.94], [4.72, 11.72, 10.99], [4.07, 18.84, 11.11], [7.6, 17.79, 12.0], [3.25, 16.29, 12.03], [2.44, 11.44, 12.32], [5.5, 14.63, 12.46], [2.11, 14.15, 13.14], [5.19, 17.23, 13.31], [4.37, 12.52, 13.58], [6.61, 11.03, 13.58], [3.62, 9.91, 14.3], [2.87, 16.94, 14.6], [7.06, 18.36, 14.53], [6.45, 13.51, 14.7], [2.14, 12.12, 14.76], [5.9, 15.97, 15.64], [1.26, 9.84, 15.72], [8.33, 14.72, 15.84], [4.1, 13.42, 16.12], [7.93, 17.16, 16.69], [3.6, 15.72, 17.28], [3.25, 10.92, 16.74], [7.65, 12.47, 17.19], [6.59, 19.44, 17.05], [3.53, 18.27, 17.63], [5.84, 16.77, 18.15], [5.24, 11.99, 17.83], [1.73, 3.42, 29.19], [1.82, 5.28, 27.6], [1.72, 3.42, 26.03], [3.36, 4.27, 23.05], [1.73, 5.18, 21.49], [3.37, 4.32, 19.87], [6.53, 0.63, 29.19], [6.62, 2.5, 27.6], [6.53, 0.63, 26.03], [1.64, 1.51, 23.06], [6.59, 2.45, 21.49], [1.62, 1.5, 19.88], [7.23, 17.34, 29.19], [7.32, 19.21, 27.6], [7.22, 17.34, 26.03], [2.33, 18.18, 23.04], [7.27, 19.14, 21.52], [2.33, 18.25, 19.94], [5.01, 3.42, 29.19], [5.1, 5.28, 27.6], [5.0, 3.42, 26.03], [6.65, 4.28, 23.07], [5.02, 5.17, 21.5], [6.63, 4.29, 19.89], [3.25, 0.63, 29.19], [3.34, 2.5, 27.6], [3.25, 0.63, 26.03], [4.91, 1.52, 23.06], [3.29, 2.43, 21.48], [4.96, 1.48, 19.93], [3.95, 17.34, 29.19], [4.04, 19.21, 27.6], [3.94, 17.34, 26.03], [5.6, 18.17, 23.04], [4.0, 19.15, 21.51], [5.63, 18.27, 19.93], [2.19, 14.56, 29.19], [2.28, 16.42, 27.6], [2.19, 14.56, 26.03], [3.82, 15.44, 22.97], [2.2, 16.33, 21.4], [3.79, 15.41, 19.75], [6.99, 11.77, 29.19], [7.08, 13.64, 27.6], [6.99, 11.77, 26.03], [2.03, 12.7, 23.02], [6.98, 13.58, 21.42], [2.02, 12.6, 19.87], [5.47, 14.56, 29.19], [5.56, 16.42, 27.6], [5.47, 14.56, 26.03], [7.09, 15.45, 22.97], [5.48, 16.34, 21.4], [7.1, 15.43, 19.77], [3.71, 11.77, 29.19], [3.8, 13.64, 27.6], [3.71, 11.77, 26.03], [5.31, 12.69, 23.01], [3.68, 13.58, 21.41], [5.3, 12.6, 19.91], [1.96, 8.99, 29.19], [2.05, 10.85, 27.6], [1.95, 8.99, 26.03], [3.54, 9.89, 23.12], [1.91, 10.78, 21.52], [3.52, 9.82, 20.0], [6.76, 6.2, 29.19], [6.85, 8.07, 27.6], [6.76, 6.2, 26.03], [1.8, 7.03, 23.11], [6.75, 8.0, 21.57], [1.81, 7.11, 20.0], [5.24, 8.99, 29.19], [5.33, 10.85, 27.6], [5.23, 8.99, 26.03], [6.83, 9.88, 23.12], [5.22, 10.77, 21.54], [6.82, 9.82, 19.95], [3.48, 6.2, 29.19], [3.57, 8.07, 27.6], [3.48, 6.2, 26.03], [5.1, 7.03, 23.11], [3.46, 7.99, 21.61], [5.08, 7.08, 19.99]], "relaxed_positions_A": [[1.66, 4.54, 6.65], [4.82, 3.84, 7.05], [1.3, 7.02, 7.56], [0.53, 2.31, 7.62], [2.75, 0.71, 7.55], [7.62, 9.49, 8.27], [5.47, 6.55, 8.37], [3.31, 8.09, 8.66], [2.68, 3.14, 8.74], [4.9, 1.82, 8.81], [2.25, 5.66, 9.49], [5.26, 9.21, 9.72], [4.62, 4.33, 9.82], [0.39, 3.03, 10.17], [4.3, 6.9, 10.76], [6.51, 5.58, 10.9], [5.88, 0.63, 10.94], [3.5, 1.97, 10.99], [2.85, 9.1, 11.11], [6.37, 8.04, 12.0], [2.03, 6.54, 12.03], [1.22, 1.69, 12.32], [4.27, 4.88, 12.46], [0.94, 4.35, 13.11], [4.02, 7.51, 13.24], [3.15, 2.75, 13.6], [5.38, 1.25, 13.56], [2.32, 0.18, 14.38], [1.72, 7.27, 14.51], [5.93, 8.63, 14.51], [5.25, 3.72, 14.66], [0.92, 2.38, 14.85], [4.85, 6.22, 15.46], [6.43, 0.18, 15.77], [0.65, 4.95, 15.74], [2.96, 3.55, 16.22], [6.91, 7.36, 16.65], [2.58, 6.09, 16.8], [1.8, 1.19, 17.01], [6.05, 2.8, 17.12], [5.53, 9.56, 17.06], [2.47, 8.53, 17.75], [4.73, 7.15, 17.85], [3.44, 2.36, 18.51], [2.88, 14.29, 6.65], [6.05, 13.59, 7.05], [2.53, 16.76, 7.56], [1.75, 12.06, 7.62], [3.98, 10.45, 7.55], [8.85, 19.24, 8.27], [6.69, 16.3, 8.37], [4.54, 17.83, 8.66], [3.9, 12.89, 8.74], [6.13, 11.57, 8.81], [3.48, 15.4, 9.49], [6.49, 18.96, 9.72], [5.84, 14.07, 9.82], [1.61, 12.78, 10.17], [5.52, 16.65, 10.76], [7.73, 15.33, 10.9], [7.11, 10.38, 10.94], [4.72, 11.72, 10.99], [4.07, 18.84, 11.11], [7.6, 17.79, 12.0], [3.25, 16.29, 12.03], [2.44, 11.44, 12.32], [5.5, 14.63, 12.46], [2.14, 14.14, 13.15], [5.2, 17.23, 13.31], [4.36, 12.53, 13.59], [6.6, 11.04, 13.58], [3.63, 9.91, 14.31], [2.87, 16.97, 14.6], [7.07, 18.36, 14.52], [6.46, 13.51, 14.7], [2.13, 12.12, 14.78], [5.88, 15.98, 15.66], [1.26, 9.85, 15.72], [8.36, 14.73, 15.83], [4.12, 13.42, 16.15], [7.94, 17.12, 16.71], [3.62, 15.72, 17.34], [3.26, 10.91, 16.77], [7.65, 12.48, 17.22], [6.57, 19.4, 17.04], [3.5, 18.27, 17.68], [5.85, 16.85, 18.17], [5.24, 11.96, 17.89], [1.76, 3.39, 29.23], [1.85, 5.26, 27.64], [1.76, 3.39, 26.07], [3.36, 4.27, 23.11], [1.72, 5.15, 21.54], [3.36, 4.32, 19.91], [6.56, 0.61, 29.23], [6.65, 2.47, 27.64], [6.56, 0.61, 26.07], [1.63, 1.51, 23.11], [6.58, 2.46, 21.54], [1.6, 1.5, 19.91], [7.26, 17.32, 29.23], [7.35, 19.18, 27.64], [7.25, 17.32, 26.07], [2.32, 18.17, 23.08], [7.25, 19.15, 21.59], [2.32, 18.23, 19.99], [5.04, 3.39, 29.23], [5.13, 5.26, 27.64], [5.04, 3.39, 26.07], [6.64, 4.27, 23.14], [5.03, 5.14, 21.55], [6.63, 4.3, 19.92], [3.28, 0.61, 29.23], [3.37, 2.47, 27.64], [3.28, 0.61, 26.07], [4.9, 1.51, 23.11], [3.28, 2.43, 21.53], [4.95, 1.47, 19.98], [3.98, 17.32, 29.23], [4.07, 19.18, 27.64], [3.97, 17.32, 26.07], [5.58, 18.16, 23.09], [4.0, 19.17, 21.57], [5.61, 18.24, 19.99], [2.22, 14.53, 29.23], [2.31, 16.4, 27.64], [2.22, 14.53, 26.07], [3.81, 15.44, 23.03], [2.18, 16.3, 21.45], [3.78, 15.41, 19.8], [7.03, 11.75, 29.23], [7.12, 13.61, 27.64], [7.02, 11.75, 26.07], [2.04, 12.68, 23.07], [6.99, 13.61, 21.47], [2.03, 12.59, 19.94], [5.5, 14.53, 29.23], [5.59, 16.4, 27.64], [5.5, 14.53, 26.07], [7.09, 15.44, 23.05], [5.49, 16.3, 21.47], [7.09, 15.43, 19.8], [3.75, 11.75, 29.23], [3.84, 13.61, 27.64], [3.74, 11.75, 26.07], [5.32, 12.68, 23.06], [3.69, 13.6, 21.48], [5.31, 12.58, 19.98], [1.99, 8.96, 29.23], [2.08, 10.83, 27.64], [1.99, 8.96, 26.07], [3.55, 9.88, 23.19], [1.93, 10.76, 21.6], [3.53, 9.84, 20.04], [6.8, 6.18, 29.23], [6.89, 8.04, 27.64], [6.79, 6.18, 26.07], [1.8, 7.02, 23.15], [6.75, 8.01, 21.62], [1.8, 7.09, 20.05], [5.27, 8.96, 29.23], [5.36, 10.83, 27.64], [5.27, 8.96, 26.07], [6.84, 9.87, 23.19], [5.22, 10.74, 21.61], [6.84, 9.83, 20.0], [3.52, 6.18, 29.23], [3.61, 8.04, 27.64], [3.51, 6.18, 26.07], [5.09, 7.02, 23.14], [3.46, 8.01, 21.65], [5.08, 7.07, 20.04]], "largest_force_eV_per_A": 0.077}, "run_times": ["structure search with the learned potential PET-MAD and D3 (172 atoms): 244 s on 16 vCPUs (Intel Xeon).", "r²SCAN+rVV10 relaxation of a slab in our DFT code, 7 runs (84 to 172 atoms): 44 to 997 s each on 16 vCPUs (AMD EPYC).", "r²SCAN+rVV10 single point of a slab in our DFT code, 3 runs (172 atoms): 241 to 556 s each on 60 vCPUs (AMD EPYC, Intel Xeon).", "r²SCAN+rVV10 single point of a slab in our DFT code, 4 runs (84 to 88 atoms): 101 to 259 s each on 16 vCPUs (AMD EPYC)."]}